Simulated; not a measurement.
{"formula": "FeCO3", "space_group": "R-3c", "property": "the electronic and static permittivities, Born charges and optical vibrations at Γ", "method": {"name": "the dielectric response, starting from the crystal as relaxed in r²SCAN+D3", "program": "our DFT code", "run_in": "r²SCAN+D3, with HSE06's ε∞", "as_run": ["Our DFT code calculated the vibrations at Γ and the Born charges in r²SCAN+D3, from the forces and the Berry phases with atoms moved, for the relaxed crystal, in its magnetic order and averaged over that order's domains. Perturbation theory here doesn't take that functional with spin, so the electronic permittivity is HSE06's, on the same structure. In our tests HSE06's electronic permittivity was 5% below the measured one in MnO, and 7 to 25% below PBEsol+U's in four oxides."], "by_quantity": ["birefringence: HSE06, on the structure from r²SCAN+D3, of the electrons alone, at long wavelengths; in size", "electronic permittivity: HSE06, on the structure from r²SCAN+D3", "refractive index: HSE06, on the structure from r²SCAN+D3, of the electrons alone, at long wavelengths"], "in_general": "Perturbation theory gives the electronic permittivity and, except in most magnets, the Born charges. Where it can't take the ground state's functional, another stands in. Harmonic vibrations give the ions' part. Against measurements, r²SCAN's electronic permittivity was typically 5% off (HSE06's 2%), at worst 31% high or 66% low, and the top frequency 3%. Across 120 crystals, r²SCAN's static permittivity was typically 4% off below 20, and 21% above. Our DFT code gives the electrons' response and force constants. A repeat uses VASP. Our own scripts take slopes where runs give only forces or Berry phases, impose symmetry and sum rules, find the modes, and apply Gonze and Lee's formulas."}, "notes": ["Our DFT code calculated the vibrations at Γ and the Born charges in r²SCAN+D3, from the forces and the Berry phases with atoms moved, for the relaxed crystal, in its magnetic order and averaged over that order's domains. Perturbation theory here doesn't take that functional with spin, so the electronic permittivity is HSE06's, on the same structure. In our tests HSE06's electronic permittivity was 5% below the measured one in MnO, and 7 to 25% below PBEsol+U's in four oxides."], "caution": "Some of these results are doubtful; see the notes after them.", "values": {"electronic_permittivity": "3.24 (in HSE06, on the structure from r²SCAN+D3)", "static_permittivity": 7.8, "refractive_index": "1.8 (in HSE06, on the structure from r²SCAN+D3)", "birefringence": "0.227 (in HSE06, on the structure from r²SCAN+D3)", "lowest_optical_vibration_at_Γ_in_cm⁻¹": "184 (in r²SCAN+D3)", "highest_vibration_at_Γ_without_the_longitudinal_shift_in_cm⁻¹": "1398 (in r²SCAN+D3)", "highest_vibration_at_Γ_with_the_longitudinal_shift_in_cm⁻¹": 1576}, "structure": {"cell": {"a": 4.67, "c": 15.171}, "sites": [["Fe", "6b", 0, 0, 0], ["C", "6a", 0, 0, 0.25], ["O", "18e", 0.2753, 0, 0.25]], "relaxed_in": "r²SCAN+D3", "starting_structure": "a measured one from the Crystallography Open Database"}, "notes_on_the_results": {"notes": ["Electronic permittivity ε∞, with the ions held: 3.51 in the plane of a and b and 2.71 along c, with a mean of 3.24. Well below the gap and above the vibrations, the mean gives a refractive index of 1.800, and the birefringence is 0.227, with the lower index for a field along c.", "Born charges in e, as means over directions: Fe +2.47, C +2.48 (principal values +0.35, +3.55 and +3.55), O −1.65 (principal values −2.74, −1.46 and −0.75).", "Static permittivity, with the ions free and the cell held: 8.49 in the plane of a and b and 6.40 along c, with a mean of 7.79. Of the 4.55 that the ions add to the mean, 1.37 comes from the vibration at 314 cm⁻¹ (kinetic energy 63% O and 31% Fe), 0.93 from that at 189 cm⁻¹ (59% O and 36% Fe) and 0.90 from that at 218 cm⁻¹ (66% Fe and 34% O). The lowest vibration that adds 0.1 or more is at 184 cm⁻¹ (55% Fe and 43% O), and adds 0.41. The polar vibrations' mean frequency, weighted by what each adds and taken over inverse squares, is 249 cm⁻¹.", "Optical vibrations at Γ, without the longitudinal shift, run from 184 to 1398 cm⁻¹, and number 27. The lowest one's kinetic energy is 55% Fe and 43% O, and the highest one's 74% C and 26% O. With the field that a long polar wave brings, the highest frequency in any direction is 1576 cm⁻¹.", "For comparison, the crystal was relaxed again and calculated wholly in PBEsol, with a U of 3.5 eV on Fe, without dispersion forces. Its volume there is 1.7% larger. That gives a mean electronic permittivity of 3.62 and a static one of 8.37, with the lowest vibration at 178 cm⁻¹."], "on_the_method": {"caveats": ["D3's coefficients change steeply with this crystal's size, which may have given it a false cell, energy, modulus or magnetic order."]}}, "run_times": {"this_calculation": ["Our DFT code, r²SCAN+D3 finite-difference Γ-point phonons with their ground state (10 atoms, 294 k-points, spin-polarised): 30 min on 16 vCPUs (Intel Xeon).", "Our DFT code, r²SCAN+D3 single point with Berry-phase polarisation, 31 runs (10 atoms, 448 k-points, spin-polarised): 2.4 to 8.3 min each on 16 vCPUs, summing to 2.6 h.", "Our DFT code, HSE06 single point (10 atoms, 80 k-points, spin-polarised): 12 min on 16 vCPUs (Intel Xeon).", "Our DFT code, HSE06 DFPT permittivity and Born charges with their ground state (10 atoms, 80 k-points, spin-polarised): 9.8 min on 16 vCPUs (Intel Xeon).", "Our DFT code, PBEsol+U single point, 4 runs (10 atoms, spin-polarised): from 4 s (60 k-points, light settings) to 14 s (100 k-points) on 4 vCPUs (AMD EPYC), summing to 31 s.", "Our DFT code, PBEsol+U search for the lowest filling of the orbitals, 2 runs (10 atoms, spin-polarised, light settings): 5 s (30 k-points) and 12 s (36 k-points) on 4 vCPUs (AMD EPYC).", "Our DFT code, PBEsol+U relaxation, 2 runs (10 atoms, spin-polarised): 24 s (400 k-points, 2 steps) and 37 s (100 k-points, 13 steps) on 16 vCPUs (AMD EPYC).", "Our DFT code, PBEsol+U single point with band energies, 3 runs (10 atoms, 400 k-points, spin-polarised): from 8 s (bands at 17 k-points) to 12 s (bands at 327 k-points) on 16 vCPUs (AMD EPYC), summing to 30 s.", "Our DFT code, PBEsol+U DFPT Γ-point phonons, permittivity and Born charges with their ground state (10 atoms, 144 k-points, spin-polarised): 2.2 min on 16 vCPUs (AMD EPYC).", "Together these used 56 vCPU-hours."]}}